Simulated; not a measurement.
{"formula": "NaCoAsO4", "space_group": "R-3", "property": "band gap", "method": {"name": "HSE06, without phonons or spin–orbit coupling", "program": "dft", "known_error": "In our tests on 44 magnetic insulators of 3d metals, HSE06 missed the measured gap, mostly an edge of absorption, by 0.7 eV on average, and was usually too wide."}, "notes": ["The least direct gap is taken within one spin.", "HSE06's band edges were sought on its k-mesh, at points where the ground state's bands lie at or near their edges, and where its own levels pointed to a narrower gap. So a place that symmetry doesn't fix is usually taken from those bands, and is only rough.", "Excitations within a partly filled d shell can absorb light far below this gap.", "Coordinates of k are in the reciprocal axes of the conventional cell.", "The remaining notes are on the crystal's structure and ground state.", "r²SCAN+U can choose the wrong magnetic order, or give one to a crystal that really has none."], "caution": "The crystal's structure or ground state is in some doubt; see the notes after the results.", "values": {"band_gap_eV": 3.64, "gap_type": "between opposite spins", "valence_top_at": "near k = (0.33, 0.29, 1.17)", "conduction_bottom_at": "Γ", "least_direct_gap_eV": 4.05, "least_direct_gap_at": "Γ", "sizes_of_the_largest_moments_within_atomic_spheres_μB": {"Co": 2.63}}, "structure": {"cell": {"a": 5.012, "c": 26.42}, "sites": [["Na", "6c", 0, 0, 0.2131], ["Co", "6c", 0, 0, 0.3371], ["As", "6c", 0, 0, 0.067], ["O", "6c", 0, 0, 0.1295], ["O", "18f", -0.0032, 0.3461, 0.3796]], "relaxed_in": "r²SCAN+U (U = 2.3 eV on Co)", "starting_structure": "a calculated one from the Open Quantum Materials Database"}, "ground_state": {"method": "r²SCAN+U", "program": "dft", "energy_above_hull_meV_per_atom": 0, "band_gap_eV": 2.82, "magnetic_order": "ferromagnetic", "kind_of_order_is_decided_in_this_method": false}, "notes_on_the_results": {"notes": ["The valence top is in the minority spin, and the conduction bottom in the other.", "The remaining notes are on the crystal's structure and ground state.", "The magnetic order is undecided, since the lowest states are too close to rank with confidence.", "The gap depends on the order: in r²SCAN+U and on the same k-points, another state, with opposed spins and no net moment, has a gap that is 0.16 eV wider."]}, "run_times": {"this_property": ["HSE06 single point with band energies (14 atoms, 32 k-points, bands at 2 k-points, spin-polarised): 26 s on 16 vCPUs (Intel Xeon)."]}}